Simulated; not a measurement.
{"formula": "GeTe", "space_group": "Fm-3m", "property": "relaxed structure and ground state", "method": {"name": "RPBE", "program": "dft", "in_general": "The crystal is relaxed with density functional theory in a plane-wave PAW code, using RPBE, a GGA functional, with spin. DFT starts from a learned potential's guess (PET-MAD or PET-OMat) where that lies near the starting structure, and from the starting structure too where the guess goes far. A few collinear magnetic orders are tried wherever a moment survives, and the relaxation keeps the starting symmetry unless such an order lowers it. All this is at 0 K, for perfectly ordered crystals, without zero-point energy, spin–orbit coupling, a Hubbard U or long-range dispersion forces.", "caveats": ["Spin–orbit coupling, which is left out, may narrow or close this gap. In our tests on 257 tellurides, pooled over methods from PBE and r²SCAN to hybrids and G₀W₀, it took 0.2 eV off the gap in the median, and up to 0.6.", "At room temperature the crystal is rhombohedral, so a measurement may be of that form and not of this one."]}, "values": {"volume_Å3_per_atom": 28.0, "density_g_per_cm3": 5.94, "formation_energy_eV_per_atom": -0.04, "band_gap_eV": 0.45, "least_direct_gap_eV": 0.45, "magnetic_order": "none"}, "structure": {"cell": {"a": 6.073}, "sites": [["Ge", "4a", 0, 0, 0], ["Te", "4b", 0.5, 0.5, 0.5]], "relaxed_in": "RPBE", "starting_structure": "a calculated one from the Materials Project", "before_relaxation": {"space_group": "Fm-3m", "cell": {"a": 6.009}, "sites": [["Ge", "4a", 0, 0, 0], ["Te", "4b", 0.5, 0.5, 0.5]]}}, "notes_on_the_results": {"notes": ["Relaxed GeTe: space group Fm-3m, 2 atoms in the primitive cell, 28.00 Å³ per atom, 5.94 g/cm³", "Neighbours: Ge has 6 Te at 3.04 Å [GeTe₆ octahedron]. Te has 6 Ge at 3.04 Å.", "Formation energy: −0.040 eV per atom, from Ge (space group Fd-3m) and trigonal Te (space group P3_121).", "Magnetism: no moments survive from a start with parallel spins.", "Band gap (RPBE): 0.45 eV, direct, at L. Spin–orbit coupling, which is left out, may narrow or close this gap. In our tests on 257 tellurides, pooled over methods from PBE and r²SCAN to hybrids and G₀W₀, it took 0.2 eV off the gap in the median, and up to 0.6."]}, "run_times": {"this_calculation": ["RPBE single point (2 atoms, 6×6×6 k-mesh, spin-polarised): 3 s on 4 vCPUs (Intel Xeon).", "RPBE relaxation, 3 runs (2 atoms): from 2 s (9×9×9 k-mesh, 2 steps) to 4 s (7×7×7 k-mesh, 3 steps) on 4 vCPUs, summing to 10 s.", "RPBE single point with band energies, 6 runs (2 atoms, 7×7×7 k-mesh): from 1 s (bands at 30 k-points) to 3 s (bands at 84 k-points) on 4 vCPUs, summing to 9 s.", "Together these used 88 vCPU-seconds."]}}